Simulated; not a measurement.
{"step": "Mo((CH3)3CN)2(C2H5)Cl* → Mo((CH3)3CN)2(C2H4)Cl* + H*", "face": "Mo(110)", "about": "Part of a network of reactions for the thermal atomic layer deposition of Mo on itself. The slab was cut from the crystal at rev-vdW-DF2's lattice (a = 3.149 Å), and is 6.7 Å thick, with its lowest 50% of atoms held. In rev-vdW-DF2's tests of this slab with Cl, CO and an adatom, a finer k-mesh than the energies' moved an energy of adsorption by up to 0.03 eV (1.5%), a wider cell (where the site was the same) by 0.02 eV (0.8%), and more held layers by 0.02 eV (0.9%), where the percentages are of those energies' mean size. ", "method": "Plane-wave PAW DFT in our DFT code. rev-vdW-DF2 made the structures and vibrations, from starts that learned potentials proposed, and r²SCAN+rVV10, optB88-vdW and RPBE are single points on those structures. optB88-vdW is close kin to rev-vdW-DF2, so their agreement shows little, and RPBE has no dispersion, so it binds large fragments too weakly. A star marks what is adsorbed. Each fragment is alone in its cell on a clean face, where a film that grows is crowded and rough. Energies are electronic, with no zero-point energy unless they say so. The slab is Mo100, with its lowest 50 atoms held, in a cell of 1.75 nm² by 25 Å, with a dipole correction. Its k-mesh is 2×2 shifted for structures and 3×3 for energies, which are extrapolated from a Gaussian smearing of 0.2 eV. Each energy had a search for lower electronic states. rev-vdW-DF2's also tested for a magnet, and the other methods have spin only where it found one. Wavenumbers are with the slab held still, so by the reduced mass the stretch of a bond to one of its atoms is too low, by up to about half where that atom is much the lighter. Reactants and products are each at their lowest found, and apart, from runs that aren't among those timed here. Atoms count as bonded within 1.22 times the sum of their covalent radii plus 0.1 Å, and hollows of different stacking aren't told apart.", "search": "The learned potential PET-MAD began 18 scans and 40 guesses with the bonds half made, and refined the lowest, which it also tried at 24 other places. Another learned potential climbed from 32 copies of the lowest tops. DFT tried 4 of the lowest paths, and a lower one may exist. Moves between sites and conformers are taken to be faster than the step. One calculator jumped between all these structures, which is the likely cause of any warning on its trajectory's energy.", "known_errors": ["Against 15 barriers of small molecules on Ru, Rh, Ir and NiAl, derived from measurements (three are those of functionals that match molecular beams, one of them RPBE), the mean absolute error was 0.41 eV (46% of the mean size) in rev-vdW-DF2, 0.50 (55%) in r²SCAN+rVV10, 0.35 (39%) in optB88-vdW and 0.16 (18%) in RPBE. On average rev-vdW-DF2 put the 7 from the gas 0.56 eV (77%) too low, the 5 splittings on the surface 0.29 eV (31%) too low and the 3 recombinations 0.28 eV (22%) too high. In rev-vdW-DF2, 29 differences between them of over 0.2 eV (0.87 on average) were 58% off, and 86% had the right sign. So rev-vdW-DF2 missed our pass mark (0.2 eV and 25%, with differences under 50% off and 85% right in sign). RPBE met it. Trends between faces are barely tested. No measured case had a halogen, a precursor or a large ligand, or was on Mo or a silicide.", "In all 26 whole reactions that were checked against tabulated enthalpies (of metal halides, carbonyls and RuO₄), all four methods put the way from the gaseous precursor to the film too far uphill, by a mean 1.6 to 1.9 eV a molecule (47% to 57% of the mean size). Their spread doesn't show this error, and how it's shared among the steps is unknown.", "A random 162 steps were searched again on PET-MAD alone, about three times as hard and from another seed. In rev-vdW-DF2 its top was over 0.1 eV lower (about 14% of a typical barrier) in 24, and that much higher in 11. Only 10 of the lower ones were converged saddles that lead to the products, and those were at most 0.5 eV lower.", "As a test of the program alone, VASP made r²SCAN+rVV10 single points on the same structures for 1099 steps of smaller fragments without spin. Its barriers differed from our DFT code's by a mean 0.004 eV (0.6% of their mean size), and by at most 0.03."], "outcome": "The top is a saddle that was converged on DFT's forces, with a negative curvature along its mode. DFT relaxations from its two sides gave the structures before and after it. Those could stop at 0.05 eV/Å, so either may be a shelf and no true minimum.", "top_above_the_reactants_eV": {"rev-vdW-DF2": 0.47, "r²SCAN+rVV10": 0.48, "optB88-vdW": 0.64, "RPBE": 0.79, "range": "0.32 eV, 54% of their mean size (0.17 eV without RPBE)"}, "reaction_energy_eV": {"rev-vdW-DF2": -0.76, "r²SCAN+rVV10": -0.85, "optB88-vdW": -0.59, "RPBE": -0.36, "range": "0.49 eV, 77% of their mean size (0.26 eV without RPBE)", "signs": "agree"}, "rates": {"about": "By transition-state theory, at kT/h over the highest in free energy of the top and the two sides, with no tunnelling, diffusion or count of equivalent paths. Where two fragments meet, a constant is per site, and is to be multiplied by both coverages. The adsorbate's atoms vibrate harmonically on a rigid slab, with imaginary modes and those under 50 cm⁻¹ raised to that, which understates the entropy of what is loosely bound.", "°C": [200, 300, 400], "forward": {"rev-vdW-DF2_zero_point_change_to_the_top_eV": -0.2, "rev-vdW-DF2_prefactor_over_the_top_at_300_°C_per_s": "1.2e+12", "log10_rate_constant_per_s": {"rev-vdW-DF2": [9.1, 9.6, 10.0], "r²SCAN+rVV10": [9.0, 9.5, 10.0], "optB88-vdW": [7.4, 8.2, 8.8], "RPBE": [5.7, 6.8, 7.6], "range": [3.4, 2.8, 2.4], "range_without_RPBE": [1.7, 1.4, 1.2]}}, "backward": {"rev-vdW-DF2_zero_point_change_to_the_top_eV": 0.0, "rev-vdW-DF2_prefactor_over_the_top_at_300_°C_per_s": "2.8e+13", "log10_rate_constant_per_s": {"rev-vdW-DF2": [0.2, 2.6, 4.2], "r²SCAN+rVV10": [-0.8, 1.7, 3.5], "optB88-vdW": [0.3, 2.7, 4.3], "RPBE": [1.1, 3.3, 4.8], "range": [1.9, 1.6, 1.3], "range_without_RPBE": [1.1, 1.0, 0.8]}}}, "in_rev-vdW-DF2": {"apart": {"Mo((CH3)3CN)2(C2H5)Cl*": "Mo to 3 Mo; H to 1 Mo; N to 1 Mo (×2); Cl to 3 Mo", "Mo((CH3)3CN)2(C2H4)Cl*": "Mo to 4 Mo; C to 2 Mo; C to 3 Mo; H to 1 Mo; N to 1 Mo (×2); Cl to 1 Mo", "H*": "H to 3 Mo"}, "along_the_path": {"before": {"eV_against_the_top_on_the_structures_mesh": -0.39, "parting_C5–H7_Å": 1.12, "bonded": "Mo to 4 Mo; C to 2 Mo; H to 1 Mo; N to 1 Mo (×2); Cl to 1 Mo"}, "top": {"eV_against_the_top_on_the_structures_mesh": 0.0, "parting_C5–H7_Å": 1.45, "bonded": "Mo to 4 Mo; C to 2 Mo; H to 1 Mo; C to 1 Mo; H to 2 Mo; N to 1 Mo (×2); Cl to 1 Mo"}, "after": {"eV_against_the_top_on_the_structures_mesh": -1.2, "parting_C5–H7_Å": 2.79, "bonded": "Mo to 4 Mo; C to 2 Mo; C to 3 Mo; H to 1 Mo; H to 3 Mo; N to 1 Mo (×2); Cl to 1 Mo"}}, "at_the_top": {"bonds_to_the_slab_Å": {"Mo1–Mo(s)": [2.62, 2.71, 2.76, 3.2], "C2–Mo(s)": [2.26, 2.54], "H3–Mo(s)": [2.14], "C5–Mo(s)": [2.44], "H7–Mo(s)": [1.87, 2.12], "N22–Mo(s)": [1.99], "N36–Mo(s)": [1.99], "Cl37–Mo(s)": [2.6]}, "own_bonds_Å": {"C2–H3": 1.14, "Mo1–H4": 2.08, "C2–H4": 1.16, "C2–C5": 1.51, "C9–C13": 1.53, "C13–C14": 1.54, "C13–C18": 1.54, "Mo1–N22": 1.97, "C13–N22": 1.47, "C23–C27": 1.53, "C27–C28": 1.54, "C27–C32": 1.53, "Mo1–N36": 1.94, "C27–N36": 1.47, "Mo1–Cl37": 2.48}, "bader_charge_e": -1.91, "bader_charges_e": {"Mo1": 1.11, "C2": -0.37, "C5": -0.22, "C9": -0.02, "C13": 0.36, "C14": 0.02, "C18": 0.01, "N22": -1.12, "C23": 0.02, "C27": 0.37, "C28": 0.01, "C32": 0.0, "N36": -1.11, "Cl37": -0.63}, "work_function_eV": {"clean": 4.84, "with_it": 3.76}, "d_band_centre_of_the_bonded_atoms_when_clean_eV": -0.2, "largest_move_of_a_slab_atom_Å": 0.23, "wavenumbers_cm-1": "938i 53 63 72 74 88 93 104 114 126 132 151 181 196 200 211 216 222 237 253 257 265 271 275 283 315 324 329 364 366 369 381 387 424 484 491 497 505 515 565 626 654 770 774 854 873 876 893 895 898 914 957 962 976 978 981 1003 1005 1022 1095 1140 1143 1147 1179 1184 1189 1190 1196 1295 1306 1319 1333 1344 1351 1358 1370 1377 1396 1402 1405 1414 1421 1431 1432 1439 1446 1449 1455 1555 2316 2517 2718 2746 2784 2869 2875 2930 2937 2951 2951 2952 2959 2969 2992 2997 3004 3005 3008 3013 3021 3034", "structure_Å": "Mo1 0.00 0.00 2.17; C2 -1.35 -2.36 1.88; H3 -0.79 -3.34 2.06; H4 -0.90 -1.77 2.77; C5 -2.82 -2.56 2.16; H6 -3.07 -3.36 2.88; H7 -3.95 -2.79 1.29; H8 -3.27 -1.62 2.53; C9 2.54 -3.31 3.04; H10 1.63 -3.87 2.78; H11 3.03 -3.82 3.89; H12 3.28 -3.37 2.20; C13 2.24 -1.84 3.36; C14 3.55 -1.09 3.61; H15 4.21 -1.15 2.72; H16 4.10 -1.52 4.46; H17 3.36 -0.02 3.81; C18 1.35 -1.80 4.61; H19 1.90 -2.17 5.49; H20 1.02 -0.77 4.84; H21 0.46 -2.43 4.48; N22 1.55 -1.21 2.22; C23 2.47 3.30 3.15; H24 3.23 2.52 3.02; H25 2.55 4.01 2.28; H26 2.72 3.91 4.03; C27 1.06 2.71 3.26; C28 0.93 2.00 4.62; H29 1.04 2.72 5.44; H30 -0.06 1.52 4.71; H31 1.72 1.24 4.73; C32 0.02 3.84 3.19; H33 -1.01 3.45 3.21; H34 0.17 4.45 2.27; H35 0.15 4.55 4.02; N36 0.79 1.77 2.17; Cl37 -2.22 0.98 2.69; Mo(s) -1.11 -1.14 -0.02; Mo(s) -2.04 1.38 0.13; Mo(s) 1.62 -1.12 0.23; Mo(s) 0.74 1.56 0.19; Mo(s) -0.19 -3.68 0.03; Mo(s) -2.94 -3.70 0.01; Mo(s) -3.92 -1.11 0.00"}}, "notes": ["Whatever has over nine atoms other than H is in a wider cell than the rest. Each energy is taken against its own cell's clean slab."], "run_times": ["a search for a fragment's poses with the learned potential PET-MAD (137 atoms): 1,345 s on 16 vCPUs (Intel Xeon).", "a search for a step's saddles with the learned potential PET-MAD (137 atoms): 1,837 s on 16 vCPUs (AMD EPYC).", "rev-vdW-DF2 search for a saddle and its ends in our DFT code, with the learned potential PET-MAD choosing the steps, 2 runs (137 atoms): 1,783 to 2,629 s each on 16 vCPUs (AMD EPYC, Intel Xeon).", "rev-vdW-DF2 relaxation of a slab in our DFT code (100 atoms): 112 s on 16 vCPUs (AMD EPYC).", "rev-vdW-DF2 single point on a slab in our DFT code, with a search for lower electronic states, 2 runs (100 atoms): 64 to 610 s each on 16 vCPUs (AMD EPYC).", "r²SCAN+rVV10 single point on a slab in our DFT code, with a search for lower electronic states, 2 runs (100 to 137 atoms): 253 to 298 s each on 16 vCPUs (AMD EPYC).", "optB88-vdW single point on a slab in our DFT code, with a search for lower electronic states, 2 runs (100 to 137 atoms): 78 to 367 s each on 16 vCPUs (AMD EPYC, Intel Xeon).", "RPBE single point on a slab in our DFT code, with a search for lower electronic states, 2 runs (100 to 137 atoms): 63 to 126 s each on 16 vCPUs (AMD EPYC, Intel Xeon).", "searches for saddles and their ends with a learned potential, and not DFT (137 atoms): 37 s on one shared H100.", "a run of our DFT code that needed more memory (137 atoms): 466 s on 16 vCPUs (AMD EPYC).", "rev-vdW-DF2 single point on a slab in our DFT code, with a search for lower electronic states (137 atoms): 343 s on 32 vCPUs (Intel Xeon).", "rev-vdW-DF2 force constants of an adsorbate by finite differences in our DFT code, 7 runs (137 atoms): 1,367 to 5,152 s each on 16 vCPUs (AMD EPYC, Intel Xeon)."]}